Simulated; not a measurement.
{"formula": "Cs3Fe2F9", "space_group": "P6_3/mmc", "property": "infrared spectrum", "method": {"name": "r²SCAN+U (U = 2.5 eV on Fe), from the harmonic vibrations at Γ and the Born charges, with those charges from Berry phases, and with the electronic permittivity in HSE06", "program": "dft", "known_error": "In our tests of r²SCAN on 200 measured infrared and Raman lines of 41 crystals, half of the frequencies were within 1.6% and nine in ten within 7%, soft ones worst, but no intensity was compared with a measurement; none of those tests was on a magnet."}, "notes": ["In our tests HSE06's electronic permittivity was 5% below the measured one in MnO, and 7 to 25% below PBEsol+U's in four oxides.", "By symmetry, the optical modes are 5A1g + 6E1g + 8E2g, seen in Raman spectra alone; 5A2u + 7E1u, seen in infrared spectra alone; and A1u + 2A2g + 6B1g + 2B1u + B2g + 5B2u + 6E2u, seen in neither.", "Only a few kinds of bond are examined in naming a mode's motion, so it may also stretch others.", "The lines are at their harmonic, transverse frequencies. Stability away from Γ wasn't calculated. Intensities are areas, averaged over directions and for a mole of the formula as it's written. A relative one has the largest as 100, and is null where symmetry forbids the line. Brackets give the direction of the field that is absorbed. Only the main shares of the kinetic energy are given.", "The remaining notes are on the crystal's structure and ground state.", "The crystal's relaxation began in space group P-62c with 28 atoms in the primitive cell, and ended within 0.03 Å of the higher symmetry of space group P6_3/mmc.", "In our tests on five chlorides and bromides, the gap in r²SCAN with a U was up to 1.5 eV too narrow. We have tested no fluoride, whose gap may be several eV too narrow.", "r²SCAN+U can choose the wrong magnetic order, or give one to a crystal that really has none."], "caution": "The crystal's structure or ground state is in some doubt; see the notes after the results.", "values": {"infrared_active_lines": 12, "strongest_line_cm-1": 527, "its_intensity_km_per_mol": 1327, "total_intensity_km_per_mol": 2966, "highest_polar_longitudinal_frequency_cm-1": 583, "lines": [{"frequency_cm-1": 36, "symmetry": "E2g", "relative_intensity": null, "raman_active": true, "kinetic_energy": "Cs 56%, F 27%, Fe 17%"}, {"frequency_cm-1": 38, "symmetry": "E2u", "relative_intensity": null, "raman_active": false, "kinetic_energy": "Cs 77%, F 16%"}, {"frequency_cm-1": 46, "symmetry": "B1g", "relative_intensity": null, "raman_active": false, "kinetic_energy": "Cs 74%"}, {"frequency_cm-1": 54, "symmetry": "A1g", "relative_intensity": null, "raman_active": true, "kinetic_energy": "Cs 100%"}, {"frequency_cm-1": 58, "symmetry": "B1g", "relative_intensity": null, "raman_active": false, "kinetic_energy": "Cs 80%"}, {"frequency_cm-1": 60, "symmetry": "B2u", "relative_intensity": null, "raman_active": false, "kinetic_energy": "Cs 97%"}, {"frequency_cm-1": 61, "symmetry": "E1g", "relative_intensity": null, "raman_active": true, "kinetic_energy": "Cs 85%"}, {"frequency_cm-1": 62, "symmetry": "A2u (∥ c)", "relative_intensity": 4, "raman_active": false, "kinetic_energy": "Cs 70%, F 19%"}, {"frequency_cm-1": 66, "symmetry": "E1u (⊥ c)", "relative_intensity": 2, "raman_active": false, "kinetic_energy": "Cs 94%"}, {"frequency_cm-1": 71, "symmetry": "E2g", "relative_intensity": null, "raman_active": true, "kinetic_energy": "Cs 97%"}, {"frequency_cm-1": 82, "symmetry": "A2u (∥ c)", "relative_intensity": 1, "raman_active": false, "kinetic_energy": "Cs 70%, Fe 18%"}, {"frequency_cm-1": 82, "symmetry": "A2g", "relative_intensity": null, "raman_active": false, "kinetic_energy": "F 100%", "motion": "turns Fe₂F₉ groups"}, {"frequency_cm-1": 90, "symmetry": "B1g", "relative_intensity": null, "raman_active": false, "kinetic_energy": "Cs 45%, Fe 34%, F 21%"}, {"frequency_cm-1": 91, "symmetry": "B1u", "relative_intensity": null, "raman_active": false, "kinetic_energy": "F 100%", "motion": "turns Fe₂F₉ groups"}, {"frequency_cm-1": 91, "symmetry": "E2u", "relative_intensity": null, "raman_active": false, "kinetic_energy": "F 64%, Cs 22%", "motion": "turns Fe₂F₉ groups"}, {"frequency_cm-1": 93, "symmetry": "E2g", "relative_intensity": null, "raman_active": true, "kinetic_energy": "Cs 45%, F 35%, Fe 19%"}, {"frequency_cm-1": 94, "symmetry": "E1g", "relative_intensity": null, "raman_active": true, "kinetic_energy": "F 63%, Fe 22%", "motion": "turns Fe₂F₉ groups"}, {"frequency_cm-1": 95, "symmetry": "E1u (⊥ c)", "relative_intensity": 17, "raman_active": false, "kinetic_energy": "Cs 47%, F 35%, Fe 18%"}, {"frequency_cm-1": 108, "symmetry": "B2g", "relative_intensity": null, "raman_active": false, "kinetic_energy": "F 100%", "motion": "bends Fe₂F₉ groups"}, {"frequency_cm-1": 117, "symmetry": "A1u", "relative_intensity": null, "raman_active": false, "kinetic_energy": "F 100%", "motion": "bends Fe₂F₉ groups"}, {"frequency_cm-1": 141, "symmetry": "E2g", "relative_intensity": null, "raman_active": true, "kinetic_energy": "F 99%", "motion": "bends Fe₂F₉ groups"}, {"frequency_cm-1": 148, "symmetry": "E1u (⊥ c)", "relative_intensity": 3, "raman_active": false, "kinetic_energy": "F 98%", "motion": "bends Fe₂F₉ groups"}, {"frequency_cm-1": 161, "symmetry": "E2u", "relative_intensity": null, "raman_active": false, "kinetic_energy": "F 53%, Fe 46%", "motion": "bends Fe₂F₉ groups"}, {"frequency_cm-1": 161, "symmetry": "E1g", "relative_intensity": null, "raman_active": true, "kinetic_energy": "F 64%, Fe 36%", "motion": "bends Fe₂F₉ groups"}, {"frequency_cm-1": 165, "symmetry": "A2g", "relative_intensity": null, "raman_active": false, "kinetic_energy": "F 100%", "motion": "bends Fe₂F₉ groups"}, {"frequency_cm-1": 167, "symmetry": "B1u", "relative_intensity": null, "raman_active": false, "kinetic_energy": "F 100%", "motion": "bends Fe₂F₉ groups"}, {"frequency_cm-1": 182, "symmetry": "E1g", "relative_intensity": null, "raman_active": true, "kinetic_energy": "F 93%", "motion": "bends Fe₂F₉ groups"}, {"frequency_cm-1": 192, "symmetry": "E2g", "relative_intensity": null, "raman_active": true, "kinetic_energy": "F 95%", "motion": "bends Fe₂F₉ groups"}, {"frequency_cm-1": 199, "symmetry": "E2u", "relative_intensity": null, "raman_active": false, "kinetic_energy": "F 98%", "motion": "bends Fe₂F₉ groups"}, {"frequency_cm-1": 200, "symmetry": "E1u (⊥ c)", "relative_intensity": 2, "raman_active": false, "kinetic_energy": "F 95%", "motion": "bends Fe₂F₉ groups"}, {"frequency_cm-1": 202, "symmetry": "B2u", "relative_intensity": null, "raman_active": false, "kinetic_energy": "F 75%, Fe 23%", "motion": "bends Fe₂F₉ groups"}, {"frequency_cm-1": 205, "symmetry": "A1g", "relative_intensity": null, "raman_active": true, "kinetic_energy": "F 73%, Fe 27%", "motion": "bends Fe₂F₉ groups"}, {"frequency_cm-1": 210, "symmetry": "A2u (∥ c)", "relative_intensity": 18, "raman_active": false, "kinetic_energy": "F 77%, Fe 22%", "motion": "bends Fe₂F₉ groups"}, {"frequency_cm-1": 257, "symmetry": "B1g", "relative_intensity": null, "raman_active": false, "kinetic_energy": "F 93%", "motion": "bends Fe₂F₉ groups"}, {"frequency_cm-1": 279, "symmetry": "B2u", "relative_intensity": null, "raman_active": false, "kinetic_energy": "F 52%, Fe 48%", "motion": "bends Fe₂F₉ groups"}, {"frequency_cm-1": 282, "symmetry": "E1u (⊥ c)", "relative_intensity": 17, "raman_active": false, "kinetic_energy": "F 81%, Fe 19%", "motion": "bends Fe₂F₉ groups"}, {"frequency_cm-1": 282, "symmetry": "E2g", "relative_intensity": null, "raman_active": true, "kinetic_energy": "F 81%, Fe 19%", "motion": "bends Fe₂F₉ groups"}, {"frequency_cm-1": 283, "symmetry": "E2u", "relative_intensity": null, "raman_active": false, "kinetic_energy": "F 98%", "motion": "stretches Fe–F antisymmetrically"}, {"frequency_cm-1": 283, "symmetry": "E1g", "relative_intensity": null, "raman_active": true, "kinetic_energy": "F 98%", "motion": "stretches Fe–F antisymmetrically"}, {"frequency_cm-1": 293, "symmetry": "A1g", "relative_intensity": null, "raman_active": true, "kinetic_energy": "F 59%, Fe 41%", "motion": "bends Fe₂F₉ groups"}, {"frequency_cm-1": 331, "symmetry": "E2g", "relative_intensity": null, "raman_active": true, "kinetic_energy": "F 97%", "motion": "stretches Fe–F"}, {"frequency_cm-1": 331, "symmetry": "E1u (⊥ c)", "relative_intensity": 4, "raman_active": false, "kinetic_energy": "F 97%", "motion": "stretches Fe–F"}, {"frequency_cm-1": 375, "symmetry": "A2u (∥ c)", "relative_intensity": 41, "raman_active": false, "kinetic_energy": "F 72%, Fe 28%", "motion": "stretches Fe–F"}, {"frequency_cm-1": 436, "symmetry": "B1g", "relative_intensity": null, "raman_active": false, "kinetic_energy": "F 74%, Fe 26%", "motion": "stretches Fe–F"}, {"frequency_cm-1": 444, "symmetry": "B2u", "relative_intensity": null, "raman_active": false, "kinetic_energy": "F 90%", "motion": "stretches Fe–F symmetrically"}, {"frequency_cm-1": 445, "symmetry": "A1g", "relative_intensity": null, "raman_active": true, "kinetic_energy": "F 88%", "motion": "stretches Fe–F symmetrically"}, {"frequency_cm-1": 511, "symmetry": "E1g", "relative_intensity": null, "raman_active": true, "kinetic_energy": "F 71%, Fe 29%", "motion": "stretches Fe–F antisymmetrically"}, {"frequency_cm-1": 516, "symmetry": "E2u", "relative_intensity": null, "raman_active": false, "kinetic_energy": "F 71%, Fe 29%", "motion": "stretches Fe–F antisymmetrically"}, {"frequency_cm-1": 521, "symmetry": "E2g", "relative_intensity": null, "raman_active": true, "kinetic_energy": "F 65%, Fe 35%", "motion": "stretches Fe–F antisymmetrically"}, {"frequency_cm-1": 527, "symmetry": "E1u (⊥ c)", "relative_intensity": 100, "raman_active": false, "kinetic_energy": "F 64%, Fe 35%", "motion": "stretches Fe–F antisymmetrically"}, {"frequency_cm-1": 534, "symmetry": "A2u (∥ c)", "relative_intensity": 14, "raman_active": false, "kinetic_energy": "F 94%", "motion": "stretches Fe–F symmetrically"}, {"frequency_cm-1": 552, "symmetry": "B1g", "relative_intensity": null, "raman_active": false, "kinetic_energy": "F 86%", "motion": "stretches Fe–F symmetrically"}, {"frequency_cm-1": 569, "symmetry": "A1g", "relative_intensity": null, "raman_active": true, "kinetic_energy": "F 81%, Fe 19%", "motion": "stretches Fe–F symmetrically"}, {"frequency_cm-1": 574, "symmetry": "B2u", "relative_intensity": null, "raman_active": false, "kinetic_energy": "F 80%, Fe 19%", "motion": "stretches Fe–F symmetrically"}]}, "structure": {"cell": {"a": 6.34, "c": 14.755}, "sites": [["Cs", "2c", "1/3", "2/3", 0.25], ["Cs", "4f", "1/3", "2/3", 0.5687], ["Fe", "4e", 0, 0, 0.1513], ["F", "6h", 0.867, 0.734, 0.25], ["F", "12k", 0.151, 0.302, 0.093]], "relaxed_in": "r²SCAN+U (U = 2.5 eV on Fe)", "starting_structure": "a calculated one from the Materials Project"}, "ground_state": {"method": "r²SCAN+U", "program": "dft", "energy_above_hull_meV_per_atom": 0, "magnetic_order": "antiferromagnetic", "kind_of_order_is_decided_in_this_method": false}, "notes_on_the_results": {"notes": ["The Born charges, as means over directions and each element's atoms, are 1.37 for Cs, 2.98 for Fe and −1.12 for F. A line's dipole needn't follow from the mean Born charges, since their principal values run from −1.68 to −0.83 for F.", "The remaining notes are on the crystal's structure and ground state.", "The magnetic order is undecided, since the lowest states are too close to rank with confidence."]}, "run_times": {"this_property": ["r²SCAN+U finite-difference Γ-point phonons with their ground state (28 atoms, 32 k-points, spin-polarised): 9.3 min on 16 vCPUs (Intel Xeon).", "r²SCAN+U single point with Berry-phase polarisation, 2 runs (28 atoms, 32 k-points, spin-polarised): 51 to 57 s each on 4 vCPUs (Intel Xeon).", "r²SCAN+U single point with Berry-phase polarisation, 12 runs (28 atoms, 32 k-points, spin-polarised): 19 to 48 s each on 16 vCPUs (Intel Xeon), summing to 5.9 min.", "HSE06 single point (28 atoms, 9 k-points, spin-polarised): 61 s on 16 vCPUs (Intel Xeon).", "HSE06 DFPT permittivity and Born charges with their ground state (28 atoms, 9 k-points, further k-points of its own for the field's response, spin-polarised): 5.1 min on 32 vCPUs (Intel Xeon).", "Together these used 7.2 vCPU-hours."]}}